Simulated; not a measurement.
{"formula": "YMg3Ag4", "space_group": "P4/mmm", "property": "plasma frequency and Fermi velocity", "method": {"name": "r²SCAN", "program": "The DFT code and BoltzTraP2 26.3.1", "known_error": "In our tests on 28 metals, its plasma frequencies missed the measured ones by 13% in the median and were mostly too high, most of all in the magnets Fe and FeSn, at 1.7 and 2.6 times the measured."}, "notes": ["BoltzTraP2 interpolated the bands from 825 irreducible k-points. The sums over the Fermi surface are at 300 K, without spin–orbit coupling. The plasma frequency is Drude's, unscreened. All electrons are taken to have one mean free path λ, which isn't calculated. Correlations that make electrons heavier are left out."], "structure": {"cell": {"a": 4.784, "c": 6.908}, "sites": [["Y", "1a", 0, 0, 0], ["Mg", "1b", 0, 0, 0.5], ["Mg", "1c", 0.5, 0.5, 0], ["Mg", "1d", 0.5, 0.5, 0.5], ["Ag", "4i", 0, 0.5, 0.2699]], "relaxed_in": "r²SCAN", "starting_structure": "a calculated one from the Alexandria database"}, "values": {"plasma_frequency_eV": 5.86, "rms_fermi_velocity_1e5_m_per_s": 7.86, "resistivity_times_mean_free_path_1e-16_ohm_m2": 11.6, "lowest_plasma_frequency_eV": 5.68, "highest_plasma_frequency_eV": 6.21, "resistivity_times_mean_free_path_along_best_axis_1e-16_ohm_m2": 10.2, "resistivity_times_mean_free_path_along_worst_axis_1e-16_ohm_m2": 12.4}, "ground_state": {"method": "r²SCAN", "program": "dft", "energy_above_hull_meV_per_atom": 38, "magnetic_order": "none"}, "notes_on_the_results": {"notes": ["The plasma frequency is 5.68 eV in the ab plane and 6.21 along c, with a root mean square of 5.86. On their own k-mesh, these sums have 0.42 states per eV and atom at the Fermi level.", "The resistivity times λ is 12.4 × 10⁻¹⁶ Ω m² in the ab plane and 10.2 along c, with a harmonic mean of 11.6."]}, "run_times": {"this_property": ["r²SCAN single point with band energies, 2 runs (8 atoms, 256 k-points): 13 s (bands at 60 k-points) and 15 s (bands at 135 k-points) on 4 vCPUs (AMD EPYC).", "r²SCAN single point with band energies, 5 runs (8 atoms, 256 k-points): from 9 s (bands at 320 k-points) to 14 s (bands at 825 k-points) on 16 vCPUs (AMD EPYC), summing to 55 s.", "BoltzTraP2, band interpolation and Boltzmann transport, 4 runs (8 atoms, 6 bands): from 11 s (135 irreducible k-points) to 16 s (825 irreducible k-points) on 4 vCPUs (AMD EPYC), summing to 54 s.", "Together these used 20 vCPU-minutes."]}}